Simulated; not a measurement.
{"material": "amorphous SiO₂/largely crystalline HfO₂ with an oxide layer of 75% Li and 25% Ta", "family": "dipole layers between amorphous silica and largely crystalline hafnia", "design": {"dopant": "Ta", "codopant": "Li", "share": 75}, "added_cations_1e14_per_cm2": {"Li": 5.44, "Ta": 1.81}, "method": "Learned potentials made this structure. NEP89 quenched the two films, and PET-MAD relaxed them, and then, with every mass set to 25 u, melted the middle of the stack at 5000 K, held it at 3200 K for 4.5 ps, cooled it to 1400 K in 9 ps and then to 100 K, and relaxed it. r²SCAN at 500 eV (PAW, Γ point, dipole correction) then relaxed it for up to 12 steps, towards 0.12 eV/Å. Atoms tagged 0 stayed where the potentials put them, and those tagged 2 moved as one body. The undoped stacks' and crystalline oxides' values were calculated beforehand in the DFT code, with the same PAW files. A threshold shift is the vacuum step of a blank, which is the same stack with a layer of HfO₂, less this stack's.", "check_against_measurements": "This method missed its check: for six elements, differences between mean shifts were 0.32 V off, where 0.25 was allowed and predicting no change gives 0.44. That supports a large change's direction, and not its size. The other quantities are unchecked. No measured shift was compared for Li.", "limits": "There is no silicon channel, gate metal or fixed charge, and the layer was put at the interface by hand. The potentials have no explicit long-range electrostatics. PET-MAD's energies favour large dipoles more than r²SCAN's do, so it probably exaggerates differences between layers. The slab's free faces can set its gap. The melt's height is fixed by an assumed volume for each oxide, which the added thickness mostly repeats.", "note": "This is one small glass. Its step scatters from glass to glass by 0.6 to 1.2 V, depending on the layer, so only the mean of many is a prediction. A state's shares are as the DFT code divides it among the atoms, and another division would give other shares.", "zero_of_the_shifts": "The blank only adds HfO₂ to HfO₂, which should shift nothing, yet its vacuum step lies 0.26 ± 0.05 V from that of the stack with no layer, for an unknown cause. So the zero of these shifts is unsure by about that much, and those from the blank were mostly more negative than the measured ones.", "threshold_shift_of_all_cells_V": {"mean": -0.899, "standard_error": 0.077, "cells": 127, "mean_from_the_stack_with_no_layer": -0.644}, "r2SCAN": {"vacuum_step_hafnia_less_silica_eV": -0.724, "slab_gap_eV": 4.033, "highest_filled_state_shares": {"Si": 0.03, "O": 0.94, "Hf": 0.01, "Ta": 0.0, "Li": 0.02}, "lowest_empty_state_shares": {"Si": 0.02, "O": 0.34, "Hf": 0.08, "Ta": 0.55, "Li": 0.01}, "threshold_shift_V": -1.142, "largest_force_left_eV_per_angstrom": 0.217, "dopants": {"Li": {"effective_coordination_number": 3.76, "oxygen_bond_angstrom": 2.005, "share_of_its_oxygens_on_Si": 0.54, "share_of_its_oxygens_on_Hf": 0.67}, "Ta": {"effective_coordination_number": 5.48, "oxygen_bond_angstrom": 1.961, "share_of_its_oxygens_on_Si": 0.25, "share_of_its_oxygens_on_Hf": 0.75}}, "Si_O_Si_bridges": 43, "oxygens_on_one_Si": 10, "O_O_bonds": 0}, "structure_from_the_learned_potentials": {"cell_angstrom": [10.5, 10.5, 28.0], "elements": "Si O O O O Si O Si O O O O O O O O Si O O O O Si Si O Si Si Si Si O O O O O O O O O Si O O O Si Si O O O Si O Si Si Si Si O O Si O O O O O O O Si Si O O Si Si O Si O O O O O O O Hf O O O O O O Hf Hf Hf Hf Hf Hf Hf O O Hf Hf Hf Hf Hf Hf Hf Hf Hf Hf O O O O O Hf O O O Hf O O Hf O O O O O O O O O O O O O Hf O O Hf O O O O O Hf O O O O O Ta O O Li Ta O Li Li Li O O Li O Li O O", "tags": "0000011001100101111111111000100010000001101111100111010010010100111111102211121211121211122221211111122122122111212211122212221222112222111221121111111111111111", "positions_angstrom": [[9.438, 1.567, 7.43], [3.667, 6.087, 7.589], [10.252, 8.343, 5.809], [7.912, 2.169, 7.583], [0.241, 3.894, 8.711], [0.438, 7.44, 12.279], [1.272, 10.151, 15.083], [0.986, 3.529, 7.338], [6.335, 0.138, 7.344], [6.813, 5.556, 11.371], [5.535, 0.064, 13.754], [3.45, 8.221, 9.113], [4.907, 9.695, 5.452], [0.933, 1.724, 11.363], [9.073, 8.654, 8.309], [1.974, 1.956, 13.938], [2.386, 5.409, 11.498], [7.045, 10.433, 11.411], [1.409, 5.494, 10.204], [3.429, 9.17, 13.711], [0.791, 8.773, 13.203], [5.359, 5.438, 10.659], [6.624, 0.745, 12.754], [1.855, 6.624, 12.447], [10.39, 5.076, 9.737], [6.342, 1.71, 7.7], [2.511, 9.424, 8.523], [1.383, 8.343, 6.013], [9.868, 6.47, 12.982], [2.467, 2.821, 7.46], [5.47, 8.047, 7.393], [5.261, 2.635, 6.883], [7.983, 1.009, 13.627], [9.355, 0.16, 6.649], [1.267, 4.969, 6.664], [10.402, 2.577, 6.574], [9.43, 6.233, 9.049], [3.481, 10.419, 5.864], [10.253, 1.352, 8.824], [1.689, 10.282, 9.658], [5.471, 6.443, 9.416], [2.72, 5.62, 6.343], [1.994, 8.875, 14.371], [9.48, 4.702, 11.022], [5.974, 1.699, 9.291], [8.944, 3.827, 15.582], [1.278, 2.706, 12.677], [7.583, 8.795, 6.064], [6.082, 9.27, 6.529], [6.092, 2.595, 10.614], [5.067, 8.946, 14.009], [9.319, 7.732, 9.61], [2.229, 6.995, 5.579], [9.666, 10.381, 10.796], [9.071, 9.065, 6.72], [2.196, 9.582, 5.294], [8.786, 9.059, 12.818], [1.453, 8.596, 7.619], [3.56, 4.339, 5.676], [8.054, 8.204, 10.495], [3.37, 10.364, 7.505], [0.068, 7.825, 10.729], [4.518, 7.212, 8.402], [3.714, 2.834, 6.363], [5.704, 1.939, 12.072], [0.087, 8.713, 17.072], [8.379, 9.539, 11.356], [7.998, 4.47, 11.678], [5.159, 3.872, 10.287], [0.41, 0.709, 10.164], [7.613, 3.086, 10.902], [3.457, 1.497, 5.433], [0.111, 9.763, 20.679], [3.616, 1.989, 20.888], [9.845, 1.185, 15.68], [8.871, 8.623, 19.013], [1.997, 7.572, 15.309], [7.114, 0.517, 22.268], [5.086, 0.576, 18.529], [7.11, 9.763, 20.681], [3.953, 5.777, 11.393], [5.383, 6.031, 15.605], [2.003, 3.366, 19.15], [5.362, 6.924, 22.699], [5.168, 2.135, 17.213], [3.614, 0.515, 22.267], [7.052, 10.109, 18.592], [8.821, 7.588, 16.99], [0.041, 9.968, 18.629], [1.862, 8.354, 21.164], [8.863, 3.107, 21.184], [8.861, 4.481, 22.653], [1.864, 1.667, 22.703], [7.096, 5.091, 15.722], [5.363, 8.354, 21.164], [8.701, 2.3, 17.045], [9.647, 10.161, 14.328], [1.614, 1.502, 16.063], [5.425, 7.411, 17.126], [3.543, 9.759, 18.587], [1.588, 7.37, 17.326], [7.112, 5.774, 22.278], [3.612, 5.774, 22.278], [2.13, 5.656, 18.186], [8.862, 6.923, 22.699], [5.361, 9.728, 22.631], [7.309, 6.148, 17.414], [1.86, 4.481, 22.652], [5.364, 3.106, 21.184], [5.933, 7.967, 13.164], [7.074, 8.68, 17.246], [5.174, 3.211, 19.034], [0.112, 5.773, 22.277], [5.357, 8.656, 19.053], [3.611, 4.514, 20.698], [0.114, 0.517, 22.267], [8.665, 6.358, 15.238], [3.662, 1.276, 16.083], [4.869, 5.931, 18.487], [0.112, 4.515, 20.697], [5.362, 4.482, 22.652], [7.113, 4.516, 20.698], [1.741, 8.575, 19.083], [0.113, 1.992, 20.888], [8.866, 9.726, 22.632], [1.861, 6.923, 22.697], [1.784, 0.392, 17.883], [3.613, 7.237, 20.882], [0.112, 7.237, 20.88], [8.863, 8.353, 21.164], [6.748, 3.381, 16.694], [7.002, 0.96, 16.95], [1.865, 3.106, 21.184], [8.864, 1.666, 22.706], [7.112, 7.237, 20.881], [7.115, 1.992, 20.889], [10.258, 6.199, 17.646], [3.832, 3.716, 16.922], [0.335, 4.356, 18.453], [5.366, 1.666, 22.706], [1.864, 9.728, 22.632], [8.971, 0.696, 18.469], [9.02, 3.437, 18.762], [3.608, 9.762, 20.679], [9.932, 5.003, 14.331], [1.038, 5.164, 15.07], [0.517, 2.929, 17.042], [8.716, 2.663, 13.909], [3.677, 4.503, 18.593], [10.404, 3.373, 13.252], [7.752, 7.566, 13.463], [6.888, 9.891, 15.718], [2.742, 5.884, 14.712], [8.673, 9.008, 15.424], [2.24, 3.938, 12.171], [6.731, 4.99, 18.889], [3.49, 8.188, 17.354], [3.792, 1.059, 14.118], [8.003, 4.399, 13.299], [5.258, 8.83, 15.599]]}, "structure_after_r2SCAN": {"cell_angstrom": [10.5, 10.5, 28.0], "elements": "Si O O O O Si O Si O O O O O O O O Si O O O O Si Si O Si Si Si Si O O O O O O O O O Si O O O Si Si O O O Si O Si Si Si Si O O Si O O O O O O O Si Si O O Si Si O Si O O O O O O O Hf O O O O O O Hf Hf Hf Hf Hf Hf Hf O O Hf Hf Hf Hf Hf Hf Hf Hf Hf Hf O O O O O Hf O O O Hf O O Hf O O O O O O O O O O O O O Hf O O Hf O O O O O Hf O O O O O Ta O O Li Ta O Li Li Li O O Li O Li O O", "tags": "0000011001100101111111111000100010000001101111100111010010010100111111102211121211121211122221211111122122122111212211122212221222112222111221121111111111111111", "positions_angstrom": [[9.438, 1.567, 7.43], [3.667, 6.087, 7.589], [10.252, 8.343, 5.809], [7.912, 2.169, 7.583], [0.241, 3.894, 8.711], [0.354, 7.406, 12.256], [1.068, 10.24, 14.963], [0.986, 3.529, 7.338], [6.335, 0.138, 7.344], [6.793, 5.566, 11.406], [5.535, -0.107, 13.594], [3.45, 8.221, 9.113], [4.907, 9.695, 5.452], [0.875, 1.737, 11.371], [9.073, 8.654, 8.309], [2.011, 1.99, 13.9], [2.343, 5.412, 11.451], [6.98, 10.457, 11.208], [1.366, 5.523, 10.171], [3.208, 9.421, 13.459], [0.602, 8.803, 13.09], [5.326, 5.471, 10.665], [6.539, 0.696, 12.598], [1.802, 6.613, 12.424], [10.358, 5.064, 9.729], [6.342, 1.71, 7.7], [2.511, 9.424, 8.523], [1.383, 8.343, 6.013], [9.824, 6.386, 12.921], [2.467, 2.821, 7.46], [5.47, 8.047, 7.393], [5.261, 2.635, 6.883], [7.893, 1.019, 13.413], [9.355, 0.16, 6.649], [1.267, 4.969, 6.664], [10.402, 2.577, 6.574], [9.43, 6.233, 9.049], [3.481, 10.419, 5.864], [10.253, 1.352, 8.824], [1.682, 10.286, 9.655], [5.488, 6.453, 9.412], [2.72, 5.62, 6.343], [1.83, 9.027, 14.212], [9.437, 4.634, 10.985], [5.9, 1.718, 9.257], [8.831, 3.814, 15.578], [1.265, 2.725, 12.676], [7.583, 8.795, 6.064], [6.082, 9.27, 6.529], [6.001, 2.6, 10.582], [4.8, 8.861, 13.636], [9.302, 7.724, 9.598], [2.229, 6.995, 5.579], [9.651, 10.346, 10.783], [9.071, 9.065, 6.72], [2.196, 9.582, 5.294], [8.508, 8.992, 12.759], [1.453, 8.596, 7.619], [3.56, 4.339, 5.676], [8.004, 8.172, 10.456], [3.37, 10.364, 7.505], [0.029, 7.812, 10.708], [4.518, 7.212, 8.402], [3.714, 2.834, 6.363], [5.567, 1.893, 11.993], [-0.1, 8.467, 16.834], [8.313, 9.559, 11.286], [7.97, 4.413, 11.668], [5.123, 3.915, 10.272], [0.396, 0.703, 10.171], [7.523, 3.074, 10.871], [3.457, 1.497, 5.433], [-0.187, 9.534, 20.47], [3.317, 1.76, 20.678], [9.518, 1.214, 15.408], [8.573, 8.438, 18.773], [1.944, 7.673, 15.027], [6.816, 0.288, 22.059], [4.85, 0.307, 18.37], [6.812, 9.534, 20.472], [3.894, 5.793, 11.337], [5.146, 5.727, 15.275], [1.648, 3.134, 18.99], [5.064, 6.695, 22.49], [4.964, 1.829, 17.041], [3.315, 0.287, 22.057], [6.806, 9.846, 18.386], [8.519, 7.44, 16.846], [-0.13, 9.731, 18.396], [1.564, 8.126, 20.954], [8.565, 2.879, 20.974], [8.562, 4.253, 22.443], [1.565, 1.438, 22.494], [6.894, 4.88, 15.471], [5.064, 8.125, 20.954], [8.452, 2.09, 16.892], [9.423, 10.09, 14.261], [1.671, 1.532, 16.038], [5.111, 7.12, 16.787], [3.296, 9.439, 18.386], [1.308, 7.034, 16.922], [6.813, 5.545, 22.069], [3.314, 5.545, 22.068], [1.827, 5.42, 18.022], [8.563, 6.694, 22.489], [5.063, 9.499, 22.421], [7.005, 5.936, 17.168], [1.562, 4.253, 22.443], [5.065, 2.877, 20.975], [5.399, 7.919, 12.558], [6.695, 8.451, 17.012], [4.903, 3.001, 18.794], [-0.186, 5.544, 22.067], [5.062, 8.358, 18.851], [3.312, 4.285, 20.489], [-0.185, 0.288, 22.057], [8.45, 6.278, 15.082], [3.64, 0.85, 15.874], [4.495, 5.558, 18.025], [-0.187, 4.286, 20.488], [5.064, 4.253, 22.443], [6.814, 4.287, 20.488], [1.488, 8.348, 18.87], [-0.186, 1.763, 20.679], [8.567, 9.498, 22.422], [1.563, 6.694, 22.488], [1.594, 0.224, 17.712], [3.314, 7.008, 20.672], [-0.187, 7.008, 20.671], [8.564, 8.124, 20.954], [6.486, 3.135, 16.383], [6.764, 0.729, 16.8], [1.566, 2.877, 20.974], [8.565, 1.437, 22.496], [6.814, 7.008, 20.671], [6.816, 1.763, 20.68], [9.918, 6.037, 17.559], [3.166, 3.1, 16.812], [-0.006, 4.195, 18.303], [5.067, 1.437, 22.496], [1.565, 9.5, 22.423], [8.791, 0.467, 18.217], [8.693, 3.235, 18.61], [3.309, 9.533, 20.469], [9.809, 5.029, 14.394], [0.846, 5.471, 15.291], [0.277, 2.767, 16.916], [8.819, 2.519, 13.989], [3.301, 4.179, 18.398], [10.453, 3.459, 13.322], [7.128, 7.41, 12.339], [6.57, 9.653, 15.483], [2.503, 6.061, 14.284], [8.446, 9.014, 15.421], [2.213, 3.945, 12.114], [6.434, 4.671, 18.611], [3.217, 7.873, 17.144], [3.674, 0.88, 13.925], [7.963, 4.306, 13.277], [4.998, 8.462, 15.175]]}, "run_times": ["melt and quench of 2 cells with the learned potential PET-MAD, 64 runs (160 atoms): 2,686 to 5,239 s each on 4 vCPUs (AMD EPYC, Intel Xeon).", "r²SCAN relaxation, 127 runs (160 atoms): 99 to 911 s each on 16 vCPUs (AMD EPYC, Intel Xeon).", "HSE06 single point, 3 runs (160 atoms): 622 to 738 s each on 16 vCPUs (Intel Xeon)."]}